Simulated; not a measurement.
{"series": "Ions by the loss of X from CoX2, in the gas", "what_changes": "the ligand X", "about": "These values are gathered from the members' own records, and the series may have further members that aren't given here. A pair of members is compared in the methods that have both. The methods disagree on it if two put it in opposite orders, each by more than any stated margin, and it's otherwise too close to tell if one is within that margin. Signs are counted likewise. A percentage is null where the mean size is within the margin. Agreement between methods doesn't show that they're right.", "quantities": [{"quantity": "the threshold at 0 K of dissociative attachment, with the electron on what is lost, in eV", "methods_and_checks": ["A threshold is the least energy that an electron has to bring for the parts at rest, with no barrier or resonance calculated, and a negative one means that the step gives out energy. Single points in PySCF, in a triple-zeta basis with diffuse functions (quadruple zeta for CCSD(T)), on ωB97X-D3(BJ) structures, with a shared spin–orbit shift and, unless the value is vertical, zero-point energy. A member may never have been made. Each ion has the lowest form that any start reached. Other isomers weren't searched for, and may lie lower. Thresholds of attachment aren't checked against measurements."], "members": [{"member": "e⁻ + CoCp2 → CoCp + Cp⁻ (X = Cp)", "note": "The quartet of CoCp2 lies too close to its doublet to be sure of its spin.", "ωB97M-V": 1.73, "PBE0-D3(BJ)": 1.79, "r²SCAN-D4": 2.29, "B2GP-PLYP-D3(BJ)": 1.83}, {"member": "e⁻ + Co(MeCp)2 → Co(MeCp) + MeCp⁻ (X = MeCp, methylcyclopentadienyl)", "ωB97M-V": 2.0, "PBE0-D3(BJ)": 2.04, "r²SCAN-D4": 2.55, "B2GP-PLYP-D3(BJ)": 2.16}, {"member": "e⁻ + Co(EtCp)2 → Co(EtCp) + EtCp⁻ (X = EtCp, ethylcyclopentadienyl)", "ωB97M-V": 1.98, "PBE0-D3(BJ)": 2.0, "r²SCAN-D4": 2.48, "B2GP-PLYP-D3(BJ)": 2.1}, {"member": "e⁻ + CoH2 → CoH + H⁻ (X = H)", "note": "In the reference determinant of CCSD(T), CoH is a mixture of spins (⟨S²⟩ is 2.36, against 2.00 for a pure triplet), which makes CCSD(T) and B2GP-PLYP-D3(BJ) less sure. In B2GP-PLYP-D3(BJ), CoH slid away from the electronic state that it started in.", "ωB97M-V": 1.59, "PBE0-D3(BJ)": 1.78, "r²SCAN-D4": 1.58, "B2GP-PLYP-D3(BJ)": 2.34, "CCSD(T)": 1.81}, {"member": "e⁻ + CoMe2 → CoMe + CH3⁻ (X = Me)", "note": "In the reference determinant of CCSD(T), CoMe is a mixture of spins (⟨S²⟩ is 2.45, against 2.00 for a pure triplet), which makes CCSD(T) and B2GP-PLYP-D3(BJ) less sure. In B2GP-PLYP-D3(BJ), CoMe slid away from the electronic state that it started in.", "ωB97M-V": 2.04, "PBE0-D3(BJ)": 2.19, "r²SCAN-D4": 2.02, "B2GP-PLYP-D3(BJ)": 2.49, "CCSD(T)": 2.19}, {"member": "e⁻ + CoF2 → CoF + F⁻ (X = F)", "note": "The methods disagree on the spin of CoF: the quintet is lower in B2GP-PLYP-D3(BJ), by up to 0.10 eV. The relaxed CoF is taken as the triplet in every method. In ωB97M-V, CoF is a mixture of spins (⟨S²⟩ is 2.34, against 2.00 for a pure triplet), and no energy is corrected for that.", "ωB97M-V": 1.91, "PBE0-D3(BJ)": 2.07, "r²SCAN-D4": 2.03, "B2GP-PLYP-D3(BJ)": 2.16, "CCSD(T)": 2.19}, {"member": "e⁻ + CoCl2 → CoCl + Cl⁻ (X = Cl)", "note": "In the reference determinant of CCSD(T), CoCl is a mixture of spins (⟨S²⟩ is 2.62, against 2.00 for a pure triplet), which makes CCSD(T) and B2GP-PLYP-D3(BJ) less sure. In B2GP-PLYP-D3(BJ), CoCl slid away from the electronic state that it started in.", "ωB97M-V": 0.57, "PBE0-D3(BJ)": 0.73, "r²SCAN-D4": 0.77, "B2GP-PLYP-D3(BJ)": 1.09, "CCSD(T)": 0.9}, {"member": "e⁻ + CoBr2 → CoBr + Br⁻ (X = Br)", "note": "In the reference determinant of B2GP-PLYP-D3(BJ), CoBr is a mixture of spins (⟨S²⟩ is 2.90, against 2.00 for a pure triplet), which makes B2GP-PLYP-D3(BJ) less sure. In B2GP-PLYP-D3(BJ), CoBr slid away from the electronic state that it started in.", "ωB97M-V": 0.21, "PBE0-D3(BJ)": 0.38, "r²SCAN-D4": 0.42, "B2GP-PLYP-D3(BJ)": 0.81, "CCSD(T)": 0.44}, {"member": "e⁻ + CoI2 → CoI + I⁻ (X = I)", "ωB97M-V": -0.18, "PBE0-D3(BJ)": 0.03, "r²SCAN-D4": 0.1, "B2GP-PLYP-D3(BJ)": -0.31, "CCSD(T)": 0.05}, {"member": "e⁻ + Co(NH2)2 → Co(NH2) + NH2⁻ (X = NH2, amido)", "note": "In ωB97M-V, Co(NH2) is a mixture of spins (⟨S²⟩ is 2.20, against 2.00 for a pure triplet), and no energy is corrected for that.", "ωB97M-V": 2.79, "PBE0-D3(BJ)": 3.0, "r²SCAN-D4": 2.92, "B2GP-PLYP-D3(BJ)": 3.11, "CCSD(T)": 2.98}, {"member": "e⁻ + Co(NMe2)2 → Co(NMe2) + NMe2⁻ (X = NMe2, dimethylamido)", "note": "The methods disagree on the spin of Co(NMe2): the quintet is lower in B2GP-PLYP-D3(BJ), by up to 0.04 eV. The relaxed Co(NMe2) is taken as the triplet in every method. In ωB97M-V, Co(NMe2) is a mixture of spins (⟨S²⟩ is 2.20, against 2.00 for a pure triplet), and no energy is corrected for that. Its own record has more doubts.", "ωB97M-V": 2.39, "PBE0-D3(BJ)": 2.55, "r²SCAN-D4": 2.5, "B2GP-PLYP-D3(BJ)": 2.72, "CCSD(T)": 2.64}, {"member": "e⁻ + Co(OH)2 → Co(OH) + OH⁻ (X = OH, hydroxo)", "note": "In ωB97M-V, Co(OH) is a mixture of spins (⟨S²⟩ is 2.29, against 2.00 for a pure triplet), and no energy is corrected for that.", "ωB97M-V": 2.55, "PBE0-D3(BJ)": 2.65, "r²SCAN-D4": 2.69, "B2GP-PLYP-D3(BJ)": 2.77, "CCSD(T)": 2.73}, {"member": "e⁻ + Co(OMe)2 → Co(OMe) + OCH3⁻ (X = OMe, methoxo)", "note": "The methods disagree on the spin of Co(OMe): the quintet is lower in B2GP-PLYP-D3(BJ), by up to 0.05 eV. The relaxed Co(OMe) is taken as the triplet in every method. In ωB97M-V, Co(OMe) is a mixture of spins (⟨S²⟩ is 2.33, against 2.00 for a pure triplet), and no energy is corrected for that.", "ωB97M-V": 2.32, "PBE0-D3(BJ)": 2.37, "r²SCAN-D4": 2.46, "B2GP-PLYP-D3(BJ)": 2.57, "CCSD(T)": 2.61}, {"member": "e⁻ + Co(O2CH)2 → Co(O2CH) + O2CH⁻ (X = O2CH, formato)", "note": "In the reference determinant of B2GP-PLYP-D3(BJ), Co(O2CH) is a mixture of spins (⟨S²⟩ is 2.97, against 2.00 for a pure triplet), which makes B2GP-PLYP-D3(BJ) less sure. In B2GP-PLYP-D3(BJ), Co(O2CH) slid away from the electronic state that it started in.", "ωB97M-V": 1.35, "PBE0-D3(BJ)": 1.4, "r²SCAN-D4": 1.39, "B2GP-PLYP-D3(BJ)": 1.76, "CCSD(T)": 1.62}, {"member": "e⁻ + Co(OAc)2 → Co(OAc) + OAc⁻ (X = OAc, acetato)", "note": "In the reference determinant of B2GP-PLYP-D3(BJ), Co(OAc) is a mixture of spins (⟨S²⟩ is 2.97, against 2.00 for a pure triplet), which makes B2GP-PLYP-D3(BJ) less sure. In B2GP-PLYP-D3(BJ), Co(OAc) slid away from the electronic state that it started in.", "ωB97M-V": 1.65, "PBE0-D3(BJ)": 1.72, "r²SCAN-D4": 1.72, "B2GP-PLYP-D3(BJ)": 2.02}, {"member": "e⁻ + Co(acac)2 → Co(acac) + acac⁻ (X = acac, acetylacetonato)", "note": "In the reference determinant of B2GP-PLYP-D3(BJ), Co(acac) is a mixture of spins (⟨S²⟩ is 2.86, against 2.00 for a pure triplet), which makes B2GP-PLYP-D3(BJ) less sure. In B2GP-PLYP-D3(BJ), Co(acac) slid away from the electronic state that it started in.", "ωB97M-V": 1.84, "PBE0-D3(BJ)": 1.92, "r²SCAN-D4": 1.81, "B2GP-PLYP-D3(BJ)": 2.33}, {"member": "e⁻ + Co(iPr-amd)2 → Co(iPr-amd) + iPr-amd⁻ (X = iPr-amd, N,N'-diisopropylacetamidinato)", "note": "In the reference determinant of B2GP-PLYP-D3(BJ), Co(iPr-amd) is a mixture of spins (⟨S²⟩ is 2.98, against 2.00 for a pure triplet), which makes B2GP-PLYP-D3(BJ) less sure. In B2GP-PLYP-D3(BJ), Co(iPr-amd) slid away from the electronic state that it started in.", "ωB97M-V": 2.36, "PBE0-D3(BJ)": 2.45, "r²SCAN-D4": 2.32, "B2GP-PLYP-D3(BJ)": 2.81}], "agreement": {"margin": 0.05, "all methods": {"on_each_member's_sign": {"agree": 16, "disagree": 1}, "on_each_pair's_order": {"agree": 105, "disagree": 20, "too_close_to_tell": 11}}, "PBE0-D3(BJ) against ωB97M-V": {"on_each_member's_sign": {"agree": 16, "disagree": 0, "too_close_to_tell": 1}, "on_each_pair's_order": {"agree": 128, "disagree": 2, "too_close_to_tell": 6}, "mean_difference": 0.116, "mean_absolute_difference_as_percent_of_the_mean_size": 6.7, "mean_absolute_difference_in_changes_between_members_as_percent_of_their_mean_size": 8.3}, "r²SCAN-D4 against ωB97M-V": {"on_each_member's_sign": {"agree": 16, "disagree": 1}, "on_each_pair's_order": {"agree": 119, "disagree": 7, "too_close_to_tell": 10}, "mean_difference": 0.174, "mean_absolute_difference_as_percent_of_the_mean_size": 10.7, "mean_absolute_difference_in_changes_between_members_as_percent_of_their_mean_size": 23.9}, "B2GP-PLYP-D3(BJ) against ωB97M-V": {"on_each_member's_sign": {"agree": 17, "disagree": 0}, "on_each_pair's_order": {"agree": 118, "disagree": 10, "too_close_to_tell": 8}, "mean_difference": 0.333, "mean_absolute_difference_as_percent_of_the_mean_size": 20.1, "mean_absolute_difference_in_changes_between_members_as_percent_of_their_mean_size": 27.1}, "CCSD(T) against ωB97M-V": {"on_each_member's_sign": {"agree": 10, "disagree": 0, "too_close_to_tell": 1}, "on_each_pair's_order": {"agree": 53, "disagree": 0, "too_close_to_tell": 2}, "mean_difference": 0.238, "mean_absolute_difference_as_percent_of_the_mean_size": 14.6, "mean_absolute_difference_in_changes_between_members_as_percent_of_their_mean_size": 5.4}}}, {"quantity": "the threshold at 0 K of dissociative ionisation, in eV", "methods_and_checks": ["A threshold is the least energy that an electron has to bring for the parts at rest, with no barrier or resonance calculated, and a negative one means that the step gives out energy. Single points in PySCF, in a triple-zeta basis with diffuse functions (quadruple zeta for CCSD(T)), on ωB97X-D3(BJ) structures, with a shared spin–orbit shift and, unless the value is vertical, zero-point energy. A member may never have been made. Each ion has the lowest form that any start reached. Other isomers weren't searched for, and may lie lower. The check that follows covers only the members that are marked as within it. On 16 measured thresholds of dissociative ionisation (of halomethanes, three hydrides and three carbonyls), ωB97M-V is off by a mean of 0.25 eV (2.1%), which passes the limit of 3% that was set beforehand, as do its trends."], "members": [{"member": "e⁻ + CoCp2 → CoCp⁺ + Cp + 2 e⁻ (X = Cp)", "note": "The quartet of CoCp2 lies too close to its doublet to be sure of its spin.", "ωB97M-V": 10.25, "PBE0-D3(BJ)": 10.16, "r²SCAN-D4": 10.7, "B2GP-PLYP-D3(BJ)": 10.72}, {"member": "e⁻ + Co(MeCp)2 → Co(MeCp)⁺ + MeCp + 2 e⁻ (X = MeCp, methylcyclopentadienyl)", "ωB97M-V": 10.15, "PBE0-D3(BJ)": 10.02, "r²SCAN-D4": 10.55, "B2GP-PLYP-D3(BJ)": 10.69}, {"member": "e⁻ + Co(EtCp)2 → Co(EtCp)⁺ + EtCp + 2 e⁻ (X = EtCp, ethylcyclopentadienyl)", "ωB97M-V": 10.15, "PBE0-D3(BJ)": 10.01, "r²SCAN-D4": 10.49, "B2GP-PLYP-D3(BJ)": 10.68}, {"member": "e⁻ + CoH2 → CoH⁺ + H + 2 e⁻ (X = H)", "ωB97M-V": 10.42, "PBE0-D3(BJ)": 10.31, "r²SCAN-D4": 10.45, "B2GP-PLYP-D3(BJ)": 10.35, "CCSD(T)": 10.43}, {"member": "e⁻ + CoMe2 → CoMe⁺ + CH3 + 2 e⁻ (X = Me)", "ωB97M-V": 9.72, "PBE0-D3(BJ)": 9.58, "r²SCAN-D4": 9.54, "B2GP-PLYP-D3(BJ)": 9.59, "CCSD(T)": 9.73}, {"member": "e⁻ + CoF2 → CoF⁺ + F + 2 e⁻ (X = F)", "ωB97M-V": 13.96, "PBE0-D3(BJ)": 13.92, "r²SCAN-D4": 14.11, "B2GP-PLYP-D3(BJ)": 13.98, "CCSD(T)": 14.1}, {"member": "e⁻ + CoCl2 → CoCl⁺ + Cl + 2 e⁻ (X = Cl)", "ωB97M-V": 12.91, "PBE0-D3(BJ)": 12.84, "r²SCAN-D4": 13.04, "B2GP-PLYP-D3(BJ)": 12.85, "CCSD(T)": 12.97}, {"member": "e⁻ + CoBr2 → CoBr⁺ + Br + 2 e⁻ (X = Br)", "note": "In r²SCAN-D4, CoBr⁺ slid away from the electronic state that it started in.", "ωB97M-V": 12.09, "PBE0-D3(BJ)": 12.1, "r²SCAN-D4": 12.23, "B2GP-PLYP-D3(BJ)": 12.13, "CCSD(T)": 12.23}, {"member": "e⁻ + CoI2 → CoI⁺ + I + 2 e⁻ (X = I)", "note": "The spin–orbit shift, which is only rough for a transition metal's ions, is 0.33 eV for this value. In PBE0-D3(BJ) and r²SCAN-D4, CoI⁺ slid away from the electronic state that it started in.", "ωB97M-V": 11.13, "PBE0-D3(BJ)": 11.12, "r²SCAN-D4": 11.2, "B2GP-PLYP-D3(BJ)": 11.22, "CCSD(T)": 11.25}, {"member": "e⁻ + Co(NH2)2 → Co(NH2)⁺ + NH2 + 2 e⁻ (X = NH2, amido)", "ωB97M-V": 10.78, "PBE0-D3(BJ)": 10.72, "r²SCAN-D4": 10.71, "B2GP-PLYP-D3(BJ)": 10.87, "CCSD(T)": 10.96}, {"member": "e⁻ + Co(NMe2)2 → Co(NMe2)⁺ + NMe2 + 2 e⁻ (X = NMe2, dimethylamido)", "note": "ωB97M-V is 0.36 eV from CCSD(T) for this value, so the main value is unsure.", "ωB97M-V": 9.59, "PBE0-D3(BJ)": 9.55, "r²SCAN-D4": 9.55, "B2GP-PLYP-D3(BJ)": 9.4, "CCSD(T)": 9.96}, {"member": "e⁻ + Co(OH)2 → Co(OH)⁺ + OH + 2 e⁻ (X = OH, hydroxo)", "ωB97M-V": 12.29, "PBE0-D3(BJ)": 12.17, "r²SCAN-D4": 12.36, "B2GP-PLYP-D3(BJ)": 12.32, "CCSD(T)": 12.45}, {"member": "e⁻ + Co(OMe)2 → Co(OMe)⁺ + OCH3 + 2 e⁻ (X = OMe, methoxo)", "ωB97M-V": 11.46, "PBE0-D3(BJ)": 11.29, "r²SCAN-D4": 11.42, "B2GP-PLYP-D3(BJ)": 11.56, "CCSD(T)": 11.74}, {"member": "e⁻ + Co(O2CH)2 → Co(O2CH)⁺ + O2CH + 2 e⁻ (X = O2CH, formato)", "ωB97M-V": 12.51, "PBE0-D3(BJ)": 12.26, "r²SCAN-D4": 12.22, "B2GP-PLYP-D3(BJ)": 12.63, "CCSD(T)": 12.74}, {"member": "e⁻ + Co(OAc)2 → Co(OAc)⁺ + OAc + 2 e⁻ (X = OAc, acetato)", "ωB97M-V": 12.18, "PBE0-D3(BJ)": 11.88, "r²SCAN-D4": 11.82, "B2GP-PLYP-D3(BJ)": 12.13}, {"member": "e⁻ + Co(acac)2 → Co(acac)⁺ + acac + 2 e⁻ (X = acac, acetylacetonato)", "ωB97M-V": 11.13, "PBE0-D3(BJ)": 11.05, "r²SCAN-D4": 11.13, "B2GP-PLYP-D3(BJ)": 11.29}, {"member": "e⁻ + Co(iPr-amd)2 → Co(iPr-amd)⁺ + iPr-amd + 2 e⁻ (X = iPr-amd, N,N'-diisopropylacetamidinato)", "ωB97M-V": 10.11, "PBE0-D3(BJ)": 9.93, "r²SCAN-D4": 9.84, "B2GP-PLYP-D3(BJ)": 10.25}], "agreement": {"margin": 0.05, "all methods": {"on_each_member's_sign": {"agree": 17, "disagree": 0}, "on_each_pair's_order": {"agree": 122, "disagree": 7, "too_close_to_tell": 7}}, "PBE0-D3(BJ) against ωB97M-V": {"on_each_member's_sign": {"agree": 17, "disagree": 0}, "on_each_pair's_order": {"agree": 130, "disagree": 1, "too_close_to_tell": 5}, "mean_difference": -0.113, "mean_absolute_difference_as_percent_of_the_mean_size": 1.0, "mean_absolute_difference_in_changes_between_members_as_percent_of_their_mean_size": 6.4}, "r²SCAN-D4 against ωB97M-V": {"on_each_member's_sign": {"agree": 17, "disagree": 0}, "on_each_pair's_order": {"agree": 124, "disagree": 4, "too_close_to_tell": 8}, "mean_difference": 0.0312, "mean_absolute_difference_as_percent_of_the_mean_size": 1.6, "mean_absolute_difference_in_changes_between_members_as_percent_of_their_mean_size": 18.5}, "B2GP-PLYP-D3(BJ) against ωB97M-V": {"on_each_member's_sign": {"agree": 17, "disagree": 0}, "on_each_pair's_order": {"agree": 126, "disagree": 3, "too_close_to_tell": 7}, "mean_difference": 0.108, "mean_absolute_difference_as_percent_of_the_mean_size": 1.5, "mean_absolute_difference_in_changes_between_members_as_percent_of_their_mean_size": 16.3}, "CCSD(T) against ωB97M-V": {"on_each_member's_sign": {"agree": 11, "disagree": 0}, "on_each_pair's_order": {"agree": 54, "disagree": 1}, "mean_difference": 0.155, "mean_absolute_difference_as_percent_of_the_mean_size": 1.3, "mean_absolute_difference_in_changes_between_members_as_percent_of_their_mean_size": 7.9}}}, {"quantity": "the threshold at 0 K of dissociative attachment, with the electron on what remains, in eV", "methods_and_checks": ["A threshold is the least energy that an electron has to bring for the parts at rest, with no barrier or resonance calculated, and a negative one means that the step gives out energy. Single points in PySCF, in a triple-zeta basis with diffuse functions (quadruple zeta for CCSD(T)), on ωB97X-D3(BJ) structures, with a shared spin–orbit shift and, unless the value is vertical, zero-point energy. A member may never have been made. Each ion has the lowest form that any start reached. Other isomers weren't searched for, and may lie lower. Thresholds of attachment aren't checked against measurements."], "members": [{"member": "e⁻ + CoCp2 → CoCp⁻ + Cp (X = Cp)", "note": "The quartet of CoCp2 lies too close to its doublet to be sure of its spin. CoCp⁻ keeps 1 imaginary mode, of up to 175i cm⁻¹, which pushing the atoms that way didn't remove.", "ωB97M-V": 2.86, "PBE0-D3(BJ)": 2.71, "r²SCAN-D4": 2.98, "B2GP-PLYP-D3(BJ)": 2.88}, {"member": "e⁻ + Co(MeCp)2 → Co(MeCp)⁻ + MeCp (X = MeCp, methylcyclopentadienyl)", "ωB97M-V": 2.96, "PBE0-D3(BJ)": 2.8, "r²SCAN-D4": 3.07, "B2GP-PLYP-D3(BJ)": 3.04}, {"member": "e⁻ + Co(EtCp)2 → Co(EtCp)⁻ + EtCp (X = EtCp, ethylcyclopentadienyl)", "ωB97M-V": 2.99, "PBE0-D3(BJ)": 2.81, "r²SCAN-D4": 3.06, "B2GP-PLYP-D3(BJ)": 3.05}, {"member": "e⁻ + CoH2 → CoH⁻ + H (X = H)", "note": "The methods disagree on the spin of CoH⁻: the doublet is lower in B2GP-PLYP-D3(BJ), by up to 0.23 eV. The relaxed CoH⁻ is taken as the quartet in every method.", "ωB97M-V": 1.85, "PBE0-D3(BJ)": 1.72, "r²SCAN-D4": 1.5, "B2GP-PLYP-D3(BJ)": 2.16, "CCSD(T)": 1.89}, {"member": "e⁻ + CoMe2 → CoMe⁻ + CH3 (X = Me)", "note": "The methods disagree on the spin of CoMe⁻: the doublet is lower in B2GP-PLYP-D3(BJ), by up to 0.17 eV. The relaxed CoMe⁻ is taken as the quartet in every method.", "ωB97M-V": 1.59, "PBE0-D3(BJ)": 1.5, "r²SCAN-D4": 1.23, "B2GP-PLYP-D3(BJ)": 1.72, "CCSD(T)": 1.58}, {"member": "e⁻ + CoF2 → CoF⁻ + F (X = F)", "ωB97M-V": 3.84, "PBE0-D3(BJ)": 3.81, "r²SCAN-D4": 3.78, "B2GP-PLYP-D3(BJ)": 3.94, "CCSD(T)": 3.94}, {"member": "e⁻ + CoCl2 → CoCl⁻ + Cl (X = Cl)", "ωB97M-V": 2.8, "PBE0-D3(BJ)": 2.79, "r²SCAN-D4": 2.77, "B2GP-PLYP-D3(BJ)": 2.89, "CCSD(T)": 2.85}, {"member": "e⁻ + CoBr2 → CoBr⁻ + Br (X = Br)", "note": "The methods disagree on the spin of CoBr⁻: the doublet is lower in B2GP-PLYP-D3(BJ), by up to 0.02 eV. The relaxed CoBr⁻ is taken as the quartet in every method.", "ωB97M-V": 2.07, "PBE0-D3(BJ)": 2.17, "r²SCAN-D4": 2.16, "B2GP-PLYP-D3(BJ)": 2.28, "CCSD(T)": 2.19}, {"member": "e⁻ + CoI2 → CoI⁻ + I (X = I)", "note": "The methods disagree on the spin of CoI⁻: the doublet is lower in B2GP-PLYP-D3(BJ), by up to 0.13 eV. The relaxed CoI⁻ is taken as the quartet in every method.", "ωB97M-V": 1.3, "PBE0-D3(BJ)": 1.45, "r²SCAN-D4": 1.41, "B2GP-PLYP-D3(BJ)": 1.61, "CCSD(T)": 1.45}, {"member": "e⁻ + Co(NH2)2 → Co(NH2)⁻ + NH2 (X = NH2, amido)", "ωB97M-V": 2.61, "PBE0-D3(BJ)": 2.6, "r²SCAN-D4": 2.47, "B2GP-PLYP-D3(BJ)": 2.72, "CCSD(T)": 2.65}, {"member": "e⁻ + Co(NMe2)2 → Co(NMe2)⁻ + NMe2 (X = NMe2, dimethylamido)", "ωB97M-V": 1.95, "PBE0-D3(BJ)": 2.01, "r²SCAN-D4": 1.95, "B2GP-PLYP-D3(BJ)": 2.11, "CCSD(T)": 2.13}, {"member": "e⁻ + Co(OH)2 → Co(OH)⁻ + OH (X = OH, hydroxo)", "ωB97M-V": 3.17, "PBE0-D3(BJ)": 3.07, "r²SCAN-D4": 3.1, "B2GP-PLYP-D3(BJ)": 3.24, "CCSD(T)": 3.24}, {"member": "e⁻ + Co(OMe)2 → Co(OMe)⁻ + OCH3 (X = OMe, methoxo)", "ωB97M-V": 2.63, "PBE0-D3(BJ)": 2.54, "r²SCAN-D4": 2.63, "B2GP-PLYP-D3(BJ)": 2.78, "CCSD(T)": 2.85}, {"member": "e⁻ + Co(O2CH)2 → Co(O2CH)⁻ (rearranged) + O2CH (X = O2CH, formato)", "note": "Co(O2CH)⁻ has 1 stretched or broken Co–O bond (3.23 Å). So this value isn't comparable with an intact ion's.", "ωB97M-V": 3.65, "PBE0-D3(BJ)": 3.42, "r²SCAN-D4": 3.23, "B2GP-PLYP-D3(BJ)": 3.82, "CCSD(T)": 3.88}, {"member": "e⁻ + Co(OAc)2 → Co(OAc)⁻ (rearranged) + OAc (X = OAc, acetato)", "note": "Co(OAc)⁻ has 1 stretched or broken Co–O bond (3.17 Å). So this value isn't comparable with an intact ion's.", "ωB97M-V": 3.8, "PBE0-D3(BJ)": 3.54, "r²SCAN-D4": 3.36, "B2GP-PLYP-D3(BJ)": 3.78}, {"member": "e⁻ + Co(acac)2 → Co(acac)⁻ + acac (X = acac, acetylacetonato)", "ωB97M-V": 4.2, "PBE0-D3(BJ)": 4.14, "r²SCAN-D4": 3.92, "B2GP-PLYP-D3(BJ)": 4.54}, {"member": "e⁻ + Co(iPr-amd)2 → Co(iPr-amd)⁻ + iPr-amd (X = iPr-amd, N,N'-diisopropylacetamidinato)", "note": "The methods disagree on the spin of Co(iPr-amd)⁻: the doublet is lower in B2GP-PLYP-D3(BJ), by up to 0.10 eV. The relaxed Co(iPr-amd)⁻ is taken as the quartet in every method.", "ωB97M-V": 3.85, "PBE0-D3(BJ)": 3.73, "r²SCAN-D4": 3.48, "B2GP-PLYP-D3(BJ)": 4.16}], "agreement": {"margin": 0.05, "all methods": {"on_each_member's_sign": {"agree": 17, "disagree": 0}, "on_each_pair's_order": {"agree": 122, "disagree": 4, "too_close_to_tell": 10}}, "PBE0-D3(BJ) against ωB97M-V": {"on_each_member's_sign": {"agree": 17, "disagree": 0}, "on_each_pair's_order": {"agree": 127, "disagree": 1, "too_close_to_tell": 8}, "mean_difference": -0.0771, "mean_absolute_difference_as_percent_of_the_mean_size": 4.0, "mean_absolute_difference_in_changes_between_members_as_percent_of_their_mean_size": 12.7}, "r²SCAN-D4 against ωB97M-V": {"on_each_member's_sign": {"agree": 17, "disagree": 0}, "on_each_pair's_order": {"agree": 128, "disagree": 1, "too_close_to_tell": 7}, "mean_difference": -0.119, "mean_absolute_difference_as_percent_of_the_mean_size": 6.3, "mean_absolute_difference_in_changes_between_members_as_percent_of_their_mean_size": 23.4}, "B2GP-PLYP-D3(BJ) against ωB97M-V": {"on_each_member's_sign": {"agree": 17, "disagree": 0}, "on_each_pair's_order": {"agree": 128, "disagree": 0, "too_close_to_tell": 8}, "mean_difference": 0.153, "mean_absolute_difference_as_percent_of_the_mean_size": 5.5, "mean_absolute_difference_in_changes_between_members_as_percent_of_their_mean_size": 12.3}, "CCSD(T) against ωB97M-V": {"on_each_member's_sign": {"agree": 11, "disagree": 0}, "on_each_pair's_order": {"agree": 53, "disagree": 0, "too_close_to_tell": 2}, "mean_difference": 0.108, "mean_absolute_difference_as_percent_of_the_mean_size": 4.4, "mean_absolute_difference_in_changes_between_members_as_percent_of_their_mean_size": 9.5}}}]}